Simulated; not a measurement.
{"formula": "Li2CrVO4", "space_group": "P2/m", "property": "relaxed structure and formation energy", "method": {"name": "r²SCAN+U (U = 1 eV on Cr and 1 eV on V)", "program": "dft", "known_error": "On oxides and halides with a U in our tests, it missed measured formation enthalpies by 0.03 eV per atom and volumes by 1% on average. Its competing phases and elements may have used any of our builds. Put on one zero, their energies agreed within 0.13 meV per atom in nine of ten, but about one magnetic run in fifty ended in another state."}, "notes": ["A learned potential took the relaxation's first steps, and DFT finished it. No distortion of lower symmetry was looked for, except any that an order of spins or orbitals brings, so the crystal may be unstable against one.", "The hull is built from a list of measured and predicted phases of these elements, in the same method. Most of those were relaxed by a learned potential and then loosely by DFT, which in a few left the potential's cell as it was.", "The energies of the metals with a U, and of O₂, F₂ and Cl₂, each have a shift that is fitted to measured formation enthalpies.", "A label such as Li1 counts that element's sites, in the structure's order.", "The formation energy is relative to bcc Li, Cr's fitted energy, V's fitted energy and O₂'s fitted energy.", "The relaxed crystal is itself among the listed phases, one from the Materials Project.", "In our tests on oxides, the gap in r²SCAN with a U missed measured ones by 0.5 eV on average, and was about as often too wide as too narrow.", "r²SCAN+U can choose the wrong magnetic order, or give one to a crystal that really has none."], "caution": "Some of these results are doubtful; see the notes after them.", "structure": {"cell": {"a": 5.038, "b": 2.915, "c": 5.11, "beta": 109.55}, "sites": [["Li", "1a", 0, 0, 0], ["Li", "1e", 0.5, 0.5, 0], ["Cr", "1f", 0, 0.5, 0.5], ["V", "1g", 0.5, 0, 0.5], ["O", "2m", 0.2369, 0, 0.73], ["O", "2n", 0.2569, 0.5, 0.2717]], "relaxed_in": "r²SCAN+U (U = 1 eV on Cr and 1 eV on V)", "before_relaxation": {"source": "a calculated one from the Materials Project", "space_group": "P2/m", "cell": {"a": 5.131, "b": 2.966, "c": 5.206, "beta": 109.92}, "sites": [["Li", "1a", 0, 0, 0], ["Li", "1e", 0.5, 0.5, 0], ["Cr", "1f", 0, 0.5, 0.5], ["V", "1g", 0.5, 0, 0.5], ["O", "2m", 0.2386, 0, 0.7292], ["O", "2n", 0.2549, 0.5, 0.272]]}}, "values": {"formation_energy_eV_per_atom": -2.442, "energy_above_hull_meV_per_atom": 3, "band_gap_eV": 1.06, "gap_is_direct": false, "least_direct_gap_eV": 1.48, "density_g_per_cm3": 4.25, "volume_Å3_per_atom": 8.84, "magnetic_order": "ferrimagnetic", "kind_of_order_is_decided_in_this_method": false, "net_moment_μB_per_formula_unit": 1.0, "dimensions_of_bonding": 3, "is_polar": false, "nearest_neighbours_Å": {"Cr–O": 2.0, "V–O": 2.01, "Li–O": 2.1}, "neighbours": {"Li1": "6 O (2 at 2.10 and 4 at 2.13 Å) [LiO₆ octahedron, angles 86 to 94°]", "Li2": "6 O at 2.14 Å [LiO₆ octahedron, angles 86 to 94°]", "Cr": "6 O (4 at 2.00 and 2 at 2.01 Å) [CrO₆ octahedron, angles 86 to 94°]", "V": "6 O (4 at 2.01 and 2 at 2.04 Å) [VO₆ octahedron, angles 87 to 93°]", "O1": "2 Cr at 2.00 Å, 1 V at 2.04 Å and 3 Li (1 at 2.10 and 2 at 2.14 Å)", "O2": "2 V at 2.01 Å, 1 Cr at 2.01 Å and 3 Li (2 at 2.13 and 1 at 2.14 Å)"}, "shortest_distances_of_other_pairs_Å": {"Li–Li": 2.91, "Cr–V": 2.91, "Cr–Cr": 2.91, "V–V": 2.91, "Li–Cr": 2.93, "Li–V": 2.93}, "lowest_mixture_of_other_formulas": [{"formula": "LiCrO2", "space_group": "R-3m", "share_of_atoms": 0.5, "formation_energy_eV_per_atom": -2.41, "structure_is_from": "the Materials Project"}, {"formula": "LiVO2", "space_group": "R-3m", "share_of_atoms": 0.5, "formation_energy_eV_per_atom": -2.481, "structure_is_from": "the Materials Project"}], "energy_above_that_mixture_meV_per_atom": 3}, "notes_on_the_results": {"notes": ["Through its 6 O, Li1 shares edges with 6 Li, 4 Cr and 2 V, and corners with 6 V. Through its 6 O, Li2 shares edges with 6 Li, 2 Cr and 4 V, and corners with 6 Cr. Through its 6 O, Cr shares edges with 6 Li, 2 Cr and 4 V, and corners with 6 Li. Through its 6 O, V shares edges with 6 Li, 4 Cr and 2 V, and corners with 6 Li.", "Another structure of this formula, one from the Materials Project in space group P-1, lies 1 meV per atom below the crystal, which counts as a tie, and has nearly the same volume.", "The magnetic order is undecided, since the lowest states are too close to rank with confidence.", "The gap depends on the order: in r²SCAN+U and on the same k-points, another state, with opposed spins and no net moment, has a gap that is 0.12 eV wider.", "Occupations of the d shells' natural orbitals, out of 1 for each spin, with U = 1 eV on Cr and 1 eV on V: Cr, majority 0.99 × 2, 0.98, 0.31 × 2 and minority 0.25, 0.24, 0.11 × 2, 0.10; V, majority 0.98, 0.95, 0.27, 0.25, 0.17 and minority 0.23, 0.22, 0.11, 0.09 × 2.", "The electrons with a U may settle in several states, and this is the lowest that a search found in this cell.", "The band gap is indirect, from the zone-boundary point k = (0, 0.5, 0) to Γ. Both edges of the gap belong to the minority spin. The least direct gap within one spin lies at a point near k = (0.26, 0.21, −0.26). Here k is in the reciprocal axes of the conventional cell."]}, "run_times": {"relaxation_and_ground_state": ["The learned potential PET-OMat, first guess at the structure, which DFT may not use (8 atoms): 9 s on 4 vCPUs (Intel Xeon).", "r²SCAN+U single point, 21 runs: from 7 s (8 atoms, 80 k-points, spin-polarised, light settings) to 34 s (32 atoms, 24 k-points, spin-polarised, light settings) on 4 vCPUs (Intel Xeon), summing to 5.5 min.", "r²SCAN+U single point, 5 runs (spin-polarised): from 11 s (8 atoms, 560 k-points) to 16 s (16 atoms, 280 k-points) on 16 vCPUs (Intel Xeon), summing to 72 s.", "r²SCAN+U search for the lowest filling of the orbitals, 2 runs (8 atoms, 45 k-points, spin-polarised, light settings): 11 to 26 s each on 4 vCPUs (Intel Xeon).", "r²SCAN+U relaxation, 2 runs (8 atoms, 120 k-points, spin-polarised): 17 s (7 steps) and 22 s (8 steps) on 4 vCPUs (Intel Xeon).", "r²SCAN+U relaxation, 3 runs (spin-polarised): from 16 s (16 atoms, 70 k-points, 8 steps) to 48 s (32 atoms, 32 k-points, 7 steps) on 16 vCPUs (Intel Xeon), summing to 92 s.", "r²SCAN+U single point with band energies, 3 runs (8 atoms, 560 k-points, spin-polarised): from 6 s (bands at 33 k-points) to 16 s (bands at 8 k-points) on 16 vCPUs, summing to 35 s.", "Together these used 81 vCPU-minutes."]}}